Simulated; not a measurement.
{"formula": "Pr2Co14Al3", "space_group": "R-3m", "property": "magnetic ground state among collinear orders", "method": {"name": "r²SCAN", "program": "our DFT code", "known_error": "On metals of V to Ni other than oxides and halides in our tests, it told rightly whether a magnet has a net moment or is an antiferromagnet in 82 of 96, made strong magnets' net moments 14% too large on average, and gave moments to 13 of 22 that have no magnetic order. Its competing phases and elements may have used any of our builds. Put on one zero, their energies agreed within 0.13 meV per atom in nine of ten, but about one magnetic run in fifty ended in another state."}, "notes": ["The moments are spins alone, and a site's is that within a sphere whose radius is about 0.4 of its atom's shortest bond.", "A label such as Co1 counts that element's sites, in the structure's order.", "Moments that are too large can reverse the polarisation's sign, as they do in iron.", "Pr is calculated as trivalent, with its 4f electrons held in the core, so their moment and levels are left out. Its PAW file is pslibrary's, regenerated with an added f projector that was set by agreement with VASP.", "r²SCAN puts the magnetic metals Cr, Fe and Co too low in energy beside many of their compounds, so one that has been made can seem unstable, most of all where that element is among its competing phases.", "In our tests r²SCAN made most magnetic metals' net moments too large, a few by over half. A weak moment can be several times too large, and even a large one may not be real."], "caution": "Some of these results are doubtful; see the notes after them.", "structure": {"cell": {"a": 8.445, "c": 12.486}, "sites": [["Pr", "6c", 0, 0, 0.3395], ["Co", "6c", 0, 0, 0.0892], ["Co", "18f", 0.2878, 0, 0], ["Co", "18h", 0.164, 0.836, 0.4971], ["Al", "9d", 0.5, 0, 0.5]], "relaxed_in": "r²SCAN", "starting_structure": "a calculated one from the Materials Project"}, "values": {"magnetic_order_without_4f_moments": "ferromagnetic", "kind_of_order_is_decided_in_this_method": true, "net_moment_without_4f_moments_μB_per_formula_unit": 21.71, "magnetisation_without_4f_moments_T": 0.98, "site_moments_without_4f_moments_μB": {"Pr": -0.19, "Co1": 1.84, "Co2": 1.75, "Co3": 1.77, "Al": -0.08}, "spin_polarisation_at_fermi_level_percent_without_4f_moments": -56, "list_of_orders": [{"order": "parallel spins", "energy_meV_per_magnetic_atom": 0}, {"order": "spins opposed in none of the Co1–Co1 pairs at 2.23 Å, none of the Co3–Co3 pairs at 2.40 Å, none of the Co2–Co3 pairs at 2.47 Å and all of the Co1–Co3 pairs at 2.67 Å", "energy_meV_per_magnetic_atom": 70}, {"order": "spins opposed in none of the Co1–Co1 pairs at 2.23 Å, none of the Co3–Co3 pairs at 2.40 Å, all of the Co2–Co3 pairs at 2.47 Å and none of the Co1–Co3 pairs at 2.67 Å", "energy_meV_per_magnetic_atom": 129}, {"order": "spins opposed in all of the Co1–Co1 pairs at 2.23 Å, none of the Co3–Co3 pairs at 2.40 Å, half of the Co2–Co3 pairs at 2.47 Å and none of the Co1–Co3 pairs at 2.67 Å", "energy_meV_per_magnetic_atom": 142}]}, "ground_state": {"method": "r²SCAN", "program": "our DFT code", "energy_above_hull_meV_per_atom": 123}, "notes_on_the_results": {"notes": ["By their coarse meshes of k-points, the list's energies can be several meV off.", "The polarisation is averaged over about 0.1 eV, and is negative since it favours the minority spin.", "This is the lowest state found from 14 collinear starts. The list's distances and energies, per Co, are from rougher runs with fewer k-points, on the structure relaxed from parallel spins. With the two compared states relaxed and with the full k-points, the best other state lies 63 meV per Co higher. The list leaves out further states, from +143 up."]}}